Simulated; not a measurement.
{"formula": "ScOBr", "space_group": "Pmmn", "property": "phonon spectrum", "method": {"name": "harmonic phonons by finite displacements in r²SCAN+rVV10", "program": "The DFT code for the forces and phonopy 4.13 for the interpolation, with our own scripts for the force constants and sums", "known_error": "In our tests of r²SCAN on insulators without moments, the highest optical frequency at Γ, without any longitudinal shift, was typically 1.3% from the measured one (91 crystals) and the entropy at 298 K 1.2% (62), with nine in ten within about 6 and 4%, but one soft polar mode was 30% too low."}, "notes": ["The force constants are from frozen waves at 18 distinct wavevectors, on a superlattice that is at least 14 Å across.", "The LO–TO splitting is from Born charges and ε∞ found by perturbation theory with r²SCAN.", "The optical frequencies at Γ are without the shift of the longitudinal modes.", "The sums over the modes are given whether or not the crystal survives to each temperature, and leave out anharmonicity and thermal expansion.", "An instability between the calculated wavevectors could be missed, as could a weak one to a uniform strain.", "The Debye temperature is that of a Debye spectrum with the same mean frequency, and can lie far from the usual one, which rests on the sound waves.", "The dispersion's lines are in the reciprocal axes of the conventional cell, and run from Γ up to the wave that doubles the primitive cell. A point with * is interpolated, which is least sure for the lowest branches, and can make a real mode imaginary. At ζ = 0 the longitudinal modes have their shift for that direction.", "Wavevectors q are in the reciprocal axes of the conventional cell.", "The remaining notes are on the crystal's structure and ground state.", "The gap in r²SCAN+rVV10 is typically 20 to 30% too narrow, by our tests."], "caution": "The crystal's structure or ground state is in some doubt; see the notes after the results.", "values": {"has_imaginary_modes": false, "highest_frequency_cm-1": 656, "optical_frequencies_at_gamma_cm-1": [48, 58, 96, 143, 151, 235, 250, 257, 341, 349, 380, 433, 482, 528, 583], "highest_longitudinal_frequency_at_gamma_cm-1": 640, "frequencies_at_zone_boundary_cm-1": {"q = (1/2, 0, 0)": [22, 22, 127, 127, 153, 153, 207, 207, 215, 215, 327, 327, 398, 398, 501, 501, 509, 509], "q = (1/2, 0, 1/2)": [22, 22, 127, 127, 151, 151, 207, 207, 215, 215, 327, 327, 398, 398, 502, 502, 509, 509], "q = (0, 0, 1/2)": [23, 25, 37, 38, 61, 90, 135, 152, 234, 257, 260, 341, 350, 381, 433, 482, 583, 593], "q = (1/2, 1/2, 1/2)": [67, 67, 143, 143, 147, 147, 243, 243, 244, 244, 348, 348, 350, 350, 415, 415, 640, 640], "q = (1/2, 1/2, 0)": [67, 67, 143, 143, 147, 147, 242, 242, 243, 243, 348, 348, 350, 350, 416, 416, 640, 640], "q = (0, 1/2, 1/2)": [68, 68, 84, 84, 102, 102, 210, 210, 248, 248, 352, 352, 411, 411, 416, 416, 645, 645], "q = (0, 1/2, 0)": [73, 73, 84, 84, 98, 98, 210, 210, 248, 248, 352, 352, 412, 412, 416, 416, 645, 645]}, "dispersion_cm-1": {"(ζ, 0, 0)": {"ζ = 0": [0, 0, 0, 48, 58, 96, 143, 169, 235, 250, 257, 349, 380, 433, 482, 520, 528, 583], "ζ = 1/8*": [26, 30, 46, 70, 81, 113, 132, 188, 228, 254, 267, 345, 368, 438, 482, 511, 524, 578], "ζ = 1/4": [29, 39, 65, 121, 128, 131, 140, 214, 220, 245, 303, 314, 368, 454, 469, 487, 525, 563], "ζ = 3/8*": [23, 29, 104, 125, 151, 152, 175, 207, 230, 233, 301, 331, 380, 428, 479, 490, 515, 539], "ζ = 1/2": [22, 22, 127, 127, 153, 153, 207, 207, 215, 215, 327, 327, 398, 398, 501, 501, 509, 509]}, "(0, ζ, 0)": {"ζ = 0": [0, 0, 0, 48, 62, 96, 143, 151, 235, 250, 257, 341, 349, 380, 482, 528, 583, 640], "ζ = 1/8*": [18, 38, 41, 54, 95, 100, 151, 157, 233, 241, 283, 347, 350, 374, 477, 500, 602, 647], "ζ = 1/4": [44, 58, 64, 66, 93, 119, 174, 199, 229, 240, 325, 350, 363, 370, 457, 464, 623, 655], "ζ = 3/8*": [67, 69, 77, 79, 89, 113, 194, 222, 238, 243, 346, 353, 388, 390, 427, 442, 635, 654], "ζ = 1/2": [73, 73, 84, 84, 98, 98, 210, 210, 248, 248, 352, 352, 412, 412, 416, 416, 645, 645]}, "(0, 0, ζ)": {"ζ = 0": [0, 0, 0, 48, 58, 96, 143, 151, 235, 257, 259, 341, 349, 380, 433, 482, 583, 593], "ζ = 1/8*": [7, 9, 14, 47, 58, 95, 142, 151, 235, 257, 259, 341, 349, 380, 433, 482, 583, 593], "ζ = 1/4*": [14, 17, 26, 43, 60, 93, 139, 152, 235, 257, 260, 341, 349, 380, 433, 482, 583, 593], "ζ = 3/8*": [20, 23, 34, 39, 61, 91, 137, 152, 235, 257, 260, 341, 349, 381, 433, 482, 583, 593], "ζ = 1/2": [23, 25, 37, 38, 61, 90, 135, 152, 234, 257, 260, 341, 350, 381, 433, 482, 583, 593]}}, "density_of_states": {"bin_width_cm-1": 40, "percent_of_modes": [3, 11, 8, 13, 3, 10, 8, 2, 11, 9, 6, 4, 2, 1, 2, 5, 2]}, "mean_frequency_cm-1": 276, "mean_frequency_by_element_cm-1": {"Sc": 276, "O": 441, "Br": 111}, "debye_temperature_of_the_mean_frequency_K": 530, "widest_gap_cm-1": 0, "zero_point_energy_meV_per_atom": 51.4, "vibrational_free_energy_meV_per_atom": {"50 K": 51, "100 K": 48, "200 K": 33, "298 K": 10, "600 K": -100, "1000 K": -302}, "vibrational_entropy_J_per_K_mol_atoms": {"50 K": 3.4, "100 K": 8.8, "200 K": 18.7, "298 K": 26.4, "600 K": 42.2, "1000 K": 54.5}, "isochoric_heat_capacity_J_per_K_mol_atoms": {"50 K": 5.3, "100 K": 10.7, "200 K": 17.7, "298 K": 20.9, "600 K": 23.8, "1000 K": 24.5}, "isochoric_specific_heat_at_298_K_J_per_g_K": 0.445, "mean_on_site_force_constant_N_per_m": {"Sc": 235, "O": 201, "Br": 77}, "rms_displacement_along_one_axis_at_298_K_Å": {"Sc": 0.083, "O": 0.087, "Br": 0.143}, "rms_displacement_along_one_axis_at_0_K_Å": {"Sc": 0.042, "O": 0.054, "Br": 0.052}, "rms_displacement_by_axis_at_298_K_Å": {"Sc": {"a": 0.072, "b": 0.071, "c": 0.102}, "O": {"a": 0.076, "b": 0.07, "c": 0.11}, "Br": {"a": 0.094, "b": 0.204, "c": 0.103}}}, "structure": {"origin_choice": 2, "cell": {"a": 3.547, "b": 3.936, "c": 8.656}, "sites": [["Sc", "2a", 0.25, 0.25, 0.1066], ["O", "2b", 0.25, 0.75, 0.0319], ["Br", "2b", 0.25, 0.75, 0.6654]], "relaxed_in": "r²SCAN+rVV10", "starting_structure": "a measured one from the Crystallography Open Database"}, "ground_state": {"method": "r²SCAN+rVV10", "program": "dft", "energy_above_hull_meV_per_atom": 0, "magnetic_order": "none"}, "notes_on_the_results": {"notes": ["The zone's boundary is listed only where a wave doubles the cell. The softest mode there has 100% of its kinetic energy on Br, and moves the atoms mostly along b. Br moves furthest.", "The spectrum has no gap wider than 6 cm⁻¹.", "The remaining notes are on the crystal's structure and ground state.", "Learned potentials relaxed some other structures of this formula and put them higher, and DFT didn't calculate them, so one may still be lower."]}, "run_times": {"this_property": ["r²SCAN+rVV10 single point, 28 runs: from 10 s (6 atoms, 128 k-points) to 26 s (12 atoms, 64 k-points) on 4 vCPUs (AMD EPYC), summing to 9.2 min.", "r²SCAN+rVV10 single point, 36 runs (24 atoms, 32 k-points): 10 to 25 s each on 16 vCPUs (AMD EPYC), summing to 9.4 min.", "r²SCAN DFPT permittivity and Born charges with their ground state (6 atoms, 80 k-points, further k-points of its own for the field's response): 20 s on 4 vCPUs (AMD EPYC).", "phonopy, phonon spectrum and thermal properties from given force constants (6 atoms): 2 s on 4 vCPUs (AMD EPYC).", "phonopy, phonon density of states from given force constants (6 atoms): 2 s on 4 vCPUs (AMD EPYC).", "phonopy, phonon dispersion from given force constants (6 atoms): 1 s on 4 vCPUs (AMD EPYC).", "Together these used 3.2 vCPU-hours."]}}